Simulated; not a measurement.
{"formula": "VAg2Au8", "space_group": "P-1", "property": "magnetic ground state among collinear orders", "method": {"name": "r²SCAN", "program": "dft", "known_error": "On metals of V to Ni other than oxides and halides in our tests, it told rightly whether a magnet has a net moment or is an antiferromagnet in 82 of 96, made strong magnets' net moments 14% too large on average, and gave moments to 13 of 22 that have no magnetic order. Its competing phases and elements may have used any of our builds. Put on one zero, their energies agreed within 0.13 meV per atom in nine of ten, but about one magnetic run in fifty ended in another state."}, "notes": ["The moments are spins alone, and a site's is that within a sphere whose radius is about 0.4 of its atom's shortest bond.", "The values with spin–orbit coupling rest on a further run, with no atom moved and the spins started along c. All the others leave it out.", "Plain r²SCAN's moments in the antiferromagnetic metals that we tested were about right where the measured ones are large, but 1 to 2 μB too high where those are about 2 μB or less. Plain r²SCAN also gives moments, small or large, to many metals that have no magnetic order."], "caution": "Some of these results are doubtful; see the notes after them.", "values": {"magnetic_order": "antiferromagnetic", "kind_of_order_is_decided_in_this_method": true, "net_moment_μB_per_formula_unit": 0.0, "site_moments_μB": {"V": [2.43, -2.43]}, "with_spin_orbit": {"sizes_of_spin_moments_μB": {"V": 2.41}}, "without_it_on_the_same_k_points": {"sizes_of_spin_moments_μB": {"V": 2.43}}, "list_of_orders": [{"order": "the ground state's order (spins opposed in all of the V–V pairs at 4.99 Å, all at 5.02 Å and all at 7.74 Å)", "energy_meV_per_magnetic_atom": -54}, {"order": "spins opposed in none of the V–V pairs at 4.99 Å, all at 5.02 Å and none at 7.74 Å", "energy_meV_per_magnetic_atom": -38}, {"order": "spins opposed in all of the V–V pairs at 4.99 Å, none at 5.02 Å and all at 7.74 Å", "energy_meV_per_magnetic_atom": -33}, {"order": "spins opposed in all of the V–V pairs at 4.99 Å, all at 5.02 Å and none at 7.74 Å", "energy_meV_per_magnetic_atom": -23}, {"order": "parallel spins", "energy_meV_per_magnetic_atom": 0}]}, "structure": {"cell": {"a": 5.001, "b": 5.016, "c": 7.723, "alpha": 95.97, "beta": 91.7, "gamma": 98.61}, "sites": [["V", "1a", 0, 0, 0], ["Ag", "2i", 0.3678, 0.1866, 0.7258], ["Au", "2i", 0.0845, 0.5432, 0.1758], ["Au", "2i", 0.1709, 0.0876, 0.3559], ["Au", "2i", 0.2751, 0.6376, 0.5414], ["Au", "2i", 0.4588, 0.7382, 0.9104]], "relaxed_in": "r²SCAN", "starting_structure": "a calculated one from the Alexandria database"}, "ground_state": {"method": "r²SCAN", "program": "dft", "energy_above_hull_meV_per_atom": 32}, "notes_on_the_results": {"notes": ["By their coarse meshes of k-points, the list's energies can be several meV off.", "Spins are opposed in all of the V–V pairs at 5.01 Å and in none at 6.53 Å. The spins form alternating (1 −1 1) layers, 3.5 Å apart.", "This is the lowest state found from nine collinear starts. The list's distances and energies, per V, are from rougher runs with fewer k-points, on the structure relaxed from parallel spins. With the two compared states relaxed and with the full k-points, this state lies 58 meV per V below parallel spins. The list leaves out further states, from −20 up."]}}